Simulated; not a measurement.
{"formula": "C8H8Cu3Na2O16", "space_group": "P-1", "property": "refractive index and optical absorption", "method": {"name": "r²SCAN+rVV10 by independent particles, moved to HSE06's gap, without excitons, local fields, phonons or spin–orbit coupling", "program": "dft", "known_error": "We have no test on magnets, and in our tests on 54 other crystals with direct gaps over 1.2 eV, it missed the refractive index measured below the gap by 3% on average."}, "notes": ["The onsets share the error of HSE06's gap. In our tests on nine magnetic oxides of copper, HSE06's gap was always wider than the measured one, by 1.4 eV on average.", "The remaining notes are on the crystal's structure and ground state.", "r²SCAN binds monovalent Cu in oxides too weakly against divalent Cu and the metal, by about 0.1 eV for each Cu atom in our test against measurement. So it makes Cu₂O unstable against CuO and Cu, though the real one is stable.", "Without a U, the gap in r²SCAN+rVV10 of a compound with moments on an open d shell can be several times too narrow.", "r²SCAN+rVV10 can choose the wrong magnetic order, or give one to a crystal that really has none."], "caution": "Some of these results are doubtful; see the notes after them.", "values": {"refractive_index_at_long_wavelengths": 1.6, "electronic_permittivity": 2.57, "refractive_index_at_589_nm": 1.63, "refractive_index_at_589_nm_by_polarisation": {"at 30° from b": 1.6, "at 35° from a": 1.64, "at 39° from c": 1.65}, "birefringence_at_long_wavelengths": 0.054, "birefringence_at_589_nm": 0.057, "abbe_number": 28, "onset_of_direct_absorption_at_1_per_μm_eV": 3.51, "onset_above_band_gap_eV": 0.01, "onset_of_direct_absorption_at_10_per_μm_eV": 3.55, "direct_absorption_at_589_nm_per_μm": 0, "efficiency_of_an_ideal_solar_cell_0.5_μm_thick_by_direct_absorption_percent": 0.7}, "structure": {"cell": {"a": 7.544, "b": 7.502, "c": 8.651, "alpha": 112.08, "beta": 107.71, "gamma": 99.26}, "sites": [["Na", "2i", 0.4485, 0.2225, 0.4754], ["Cu", "1a", 0, 0, 0], ["Cu", "2i", 0.1146, 0.4643, 0.4198], ["H", "2i", 0.1702, 0.684, 0.049], ["H", "2i", 0.1827, 0.2335, 0.7556], ["H", "2i", 0.361, 0.9804, 0.8503], ["H", "2i", 0.435, 0.4593, 0.1314], ["C", "2i", 0.1282, 0.3144, 0.6779], ["C", "2i", 0.2529, 0.8331, 0.7473], ["C", "2i", 0.2647, 0.8286, 0.1692], ["C", "2i", 0.3217, 0.3732, 0.1554], ["O", "2i", -0.0006, 0.3904, 0.7108], ["O", "2i", 0.0945, 0.7881, 0.7649], ["O", "2i", 0.1918, 0.224, 0.0153], ["O", "2i", 0.2015, 0.3228, 0.5666], ["O", "2i", 0.2077, 0.9839, 0.1866], ["O", "2i", 0.2986, 0.7269, 0.6233], ["O", "2i", 0.3362, 0.4343, 0.3161], ["O", "2i", 0.4195, 0.837, 0.28]], "relaxed_in": "r²SCAN+rVV10", "starting_structure": "a measured one from the Crystallography Open Database"}, "ground_state": {"method": "r²SCAN+rVV10", "program": "dft", "energy_above_hull_meV_per_atom": 156, "magnetic_order": "antiferromagnetic"}, "notes_on_the_results": {"notes": ["Every transition is moved up by 2.27 eV, which makes the least direct gap 3.50 eV, as in HSE06. That is also its band gap, to within 0.02 eV.", "The transition across r²SCAN+rVV10's least direct gap is forbidden or nearly so: its Kane energy 2|p|²/m is under 0.01 eV. No transition at that point up to 3.0 eV higher has a mean Kane energy of 1 eV. But absorption is strong just above that gap, so the transition across the least direct gap doesn't describe the edge.", "Some polarisation reaches 1 per μm at 3.50 eV, and each has done so by 4.19 eV. But they don't all reach it at once until 4.41 eV.", "Up to 11 eV, the mean ε₂, smoothed by 0.1 eV, has 5 peaks, of which the lowest in energy and the most prominent are 0.73 at 5.4 eV, 1.6 at 6.6 eV, 3.6 at 9.2 eV and 1.8 at 10.5 eV.", "The shift exceeds the gap that it corrects, so the strength of the absorption near the edge is uncertain. Where that absorption is strong, the index is uncertain too, even at long wavelengths. In a magnet one shift for all transitions is crude, and those within an ion's own shell, which colour many such crystals, are missing.", "The remaining notes are on the crystal's structure and ground state.", "Its volume ends 6% smaller than in the measured structure from which it began."]}, "run_times": {"this_property": ["HSE06 single point with band energies (74 atoms, 12 k-points, bands at 6 k-points, spin-polarised): 88 s on 32 vCPUs (AMD EPYC).", "r²SCAN+rVV10 single point with independent-particle optics (74 atoms, 60 k-points, 401 bands, k·p interpolation between the k-points, spin-polarised): 4.4 min on 16 vCPUs (AMD EPYC).", "r²SCAN+rVV10 single point with independent-particle optics (74 atoms, 60 k-points, 1 k-point for the optics, 90 empty bands, spin-polarised): 5.0 min on 16 vCPUs (AMD EPYC).", "Together these used 3.3 vCPU-hours."]}}